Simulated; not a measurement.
{"formula": "Cu2HgSnTe4", "space_group": "I-42m", "property": "plasma frequency and Fermi velocity", "method": {"name": "r²SCAN+rVV10", "program": "The DFT code and BoltzTraP2 26.3.1", "known_error": "In our tests on 28 metals, its plasma frequencies missed the measured ones by 13% in the median and were mostly too high, most of all in the magnets Fe and FeSn, at 1.7 and 2.6 times the measured."}, "notes": ["BoltzTraP2 interpolated the bands from 1352 irreducible k-points. The sums over the Fermi surface are at 300 K, without spin–orbit coupling. The plasma frequency is Drude's, unscreened. All electrons are taken to have one mean free path λ, which isn't calculated. Correlations that make electrons heavier are left out.", "The remaining notes are on the crystal's structure and ground state.", "r²SCAN+rVV10 puts Cu's and Ag's filled d levels too high, so such a compound's gap is typically 0.6 to 1.1 eV too narrow, and can close."], "caution": "Some of these results are doubtful; see the notes after them.", "values": {"plasma_frequency_eV": 0.44, "rms_fermi_velocity_1e5_m_per_s": 3.01, "resistivity_times_mean_free_path_1e-16_ohm_m2": 905, "lowest_plasma_frequency_eV": 0.41, "highest_plasma_frequency_eV": 0.45, "resistivity_times_mean_free_path_along_best_axis_1e-16_ohm_m2": 895, "resistivity_times_mean_free_path_along_worst_axis_1e-16_ohm_m2": 925}, "structure": {"cell": {"a": 6.222, "c": 12.291}, "sites": [["Cu", "4d", 0, 0.5, 0.25], ["Hg", "2a", 0, 0, 0], ["Sn", "2b", 0, 0, 0.5], ["Te", "8i", 0.2476, 0.2476, 0.3574]], "relaxed_in": "r²SCAN+rVV10", "starting_structure": "a calculated one from the Materials Project"}, "ground_state": {"method": "r²SCAN+rVV10", "program": "dft", "energy_above_hull_meV_per_atom": 2, "magnetic_order": "none"}, "notes_on_the_results": {"notes": ["The plasma frequency is 0.45 eV in the ab plane and 0.41 along c, with a root mean square of 0.44.", "The resistivity times λ is 895 × 10⁻¹⁶ Ω m² in the ab plane and 925 along c, with a harmonic mean of 905.", "These figures aren't quite converged: between the two densest k-meshes that were used, the lowest, the middle and the highest plasma frequency differ by 0.01, 0.02 and 0.02 eV, and their root mean square by 3%.", "In this method it has few carriers, whose number rests on a slight overlap of the bands, so these figures are only rough."]}, "run_times": {"this_property": ["r²SCAN+rVV10 single point with band energies (8 atoms, 200 k-points, bands at 46 k-points): 39 s on 4 vCPUs (AMD EPYC).", "r²SCAN+rVV10 single point with band energies, 6 runs (8 atoms, 200 k-points): from 19 s (bands at 89 k-points) to 3.2 min (bands at 1,352 k-points) on 16 vCPUs, summing to 6.0 min.", "BoltzTraP2, band interpolation and Boltzmann transport, 4 runs (8 atoms, 4 bands): from 3 s (46 irreducible k-points) to 13 s (1,352 irreducible k-points) on 4 vCPUs (AMD EPYC), summing to 22 s.", "Together these used 1.7 vCPU-hours."]}}